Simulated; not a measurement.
{"formula": "Ca2RuP4", "space_group": "P2_1/c", "property": "effective masses", "method": {"name": "r²SCAN without spin–orbit coupling or phonons, as the bare bands' conductivity masses, averaged over each edge's carriers at 300 K", "program": "The DFT code and BoltzTraP2 26.3.1", "known_error": "We have no test on the edges of a gap that may lie between d levels, whose masses depend strongly on the functional."}, "notes": ["A carrier's mass is the harmonic mean over directions.", "The distance to the next band is the least at one k-point, among the states within 0.1 eV of the edge.", "Coordinates of k are in the reciprocal axes of the conventional cell."], "caution": "Some of these results are doubtful; see the notes after them.", "values": {"electron_mass_mₑ": 0.37, "electron_masses_by_direction_mₑ": {"at 11° from a": 0.19, "at 11° from the normal to the ab plane": 0.5, "along b": 1.3}, "electron_density_of_states_mass_mₑ": 0.74, "effective_density_of_conduction_states_at_300_K_per_cm3": 1.6e+19, "conduction_bottom_at": "near k = (0.29, 0, −0.25)", "distance_to_the_next_conduction_band_eV": 0.87, "hole_mass_mₑ": 0.73, "hole_masses_by_direction_mₑ": {"at 17° from a": 0.52, "along b": 0.77, "at 17° from the normal to the ab plane": 1.2}, "hole_density_of_states_mass_mₑ": 0.99, "effective_density_of_valence_states_at_300_K_per_cm3": 2.5e+19, "valence_top_at": "zone-boundary point k = (0.5, 0, 0)", "distance_to_the_next_valence_band_eV": 0.13}, "structure": {"cell": {"a": 7.577, "b": 5.975, "c": 5.977, "beta": 91.72}, "sites": [["Ca", "4e", 0.3266, 0.0057, 0.7306], ["Ru", "2a", 0, 0, 0], ["P", "4e", 0.0394, 0.634, 0.8693], ["P", "4e", 0.2868, 0.5049, 0.7314]], "relaxed_in": "r²SCAN", "starting_structure": "a calculated one from the Alexandria database"}, "ground_state": {"method": "r²SCAN", "program": "dft", "energy_above_hull_meV_per_atom": 67, "magnetic_order": "none"}, "notes_on_the_results": {"notes": ["The gap of these bands, 0.34 eV, is well under HSE06's with spin–orbit coupling, 0.78, but HSE06 can overstate the gaps of such compounds, so either may be the nearer.", "The remaining notes are on the crystal's structure and ground state.", "In r²SCAN, a gap as narrow as this crystal's is often half the real one, or less."]}, "run_times": {"this_property": ["r²SCAN single point with band energies, 6 runs (14 atoms, 96 k-points): from 5 s (bands at 63 k-points) to 16 s (bands at 320 k-points) on 16 vCPUs (AMD EPYC), summing to 69 s.", "r²SCAN single point with band energies (14 atoms, 96 k-points, bands at 1 k-point): 15 s on 4 vCPUs (AMD EPYC).", "BoltzTraP2, band interpolation and Boltzmann transport (14 atoms, 4 bands, 709 irreducible k-points): 37 s on 4 vCPUs (AMD EPYC).", "Together these used 22 vCPU-minutes."]}}